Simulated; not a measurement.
{"formula": "Mg4Ag3In2", "space_group": "C2/m", "property": "electric field gradients and quadrupole couplings", "method": {"name": "r²SCAN", "program": "dft", "known_error": "In our tests on 74 crystals, 83 quadrupole couplings of various elements lay typically 10% from the measured ones, and within 25% four times in five, though small ones can be far off."}, "notes": ["The gradients are for atoms at rest. Vzz is the tensor's principal value of largest size. A coupling is the size of eQVzz/h, for the isotope's tabulated quadrupole moment Q (Stone, IAEA, INDC(NDS)-0833, 2021). A site's number counts its element's sites in the structure's order.", "Spin–orbit coupling is left out, which can move the gradients at and beside In. In our tests it moved some heavy elements' by next to nothing, and Bi's in Bi₂Se₃ by over half."], "caution": "Some of these results are doubtful; see the notes after them.", "values": {"sites": {"Mg1": {"Vzz_1e21_V_per_m2": 0.19, "asymmetry": 0.84, "isotope": "25Mg", "quadrupole_coupling_size_MHz": 0.91, "highest_NQR_line_MHz": 0.247}, "Mg2": {"Vzz_1e21_V_per_m2": 0.39, "asymmetry": 0.39, "isotope": "25Mg", "quadrupole_coupling_size_MHz": 1.86, "highest_NQR_line_MHz": 0.542}, "Ag1": {"Vzz_1e21_V_per_m2": 1.43, "asymmetry": 0.49}, "Ag2": {"Vzz_1e21_V_per_m2": -1.75, "asymmetry": 0.05}, "In": {"Vzz_1e21_V_per_m2": -0.55, "asymmetry": 0.71, "Vzz_axis": "along c (along its bonds to Ag and Mg)", "isotope": "115In", "quadrupole_coupling_size_MHz": 10.3, "highest_NQR_line_MHz": 1.65}}}, "structure": {"cell": {"a": 9.465, "b": 4.38, "c": 8.934, "beta": 106.65}, "sites": [["Mg", "4i", 0.0209, 0, 0.3403], ["Mg", "4i", 0.3443, 0, 0.1113], ["Ag", "2a", 0, 0, 0], ["Ag", "4i", 0.3436, 0, 0.4442], ["In", "4i", 0.3148, 0, 0.7663]], "relaxed_in": "r²SCAN", "starting_structure": "a calculated one from the Alexandria database"}, "ground_state": {"method": "r²SCAN", "program": "dft", "energy_above_hull_meV_per_atom": 43, "magnetic_order": "none"}, "notes_on_the_results": {"notes": ["At In, a coarser mesh of k-points changes the gradient by 16%.", "By Löwdin's projections, In's p orbital along the axis of Vzz holds 1.16 electrons, and the two across it 1.14 each on average. These counts move charge from anions to cations, so they compare only between sites with like neighbours, and to about 0.03 electron. In our tests an imbalance of under 0.2 electron followed the gradient poorly.", "At Mg1, Mg2, Ag1 and Ag2, a coarser mesh of k-points may change the gradient by up to a quarter, or by 0.04 × 10²¹ V/m² where it is small.", "Where the asymmetry is near 1, Vzz's sign and axis say little.", "The remaining notes are on the crystal's structure and ground state.", "The crystal's relaxation began in space group P-1 with 9 atoms in the primitive cell, and ended within 0.03 Å of the higher symmetry of space group C2/m."]}, "run_times": {"this_property": ["r²SCAN single point with electric field gradients, 2 runs (9 atoms): 28 s (1,152 k-points) and 61 s (2,560 k-points) on 16 vCPUs (AMD EPYC).", "r²SCAN single point (9 atoms, 550 k-points): 27 s on 16 vCPUs (AMD EPYC).", "Together these used 31 vCPU-minutes."]}}